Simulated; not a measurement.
{"formula": "Zr3Ag4", "space_group": "I4/mmm", "property": "magnetic ground state among collinear orders", "method": {"name": "r²SCAN", "program": "dft", "known_error": "On metals with no moment on V to Ni or in an f shell in our tests, it told rightly whether a magnet has a net moment or is an antiferromagnet in 4 of 7, gave moments to 7 of 18 that have no magnetic order, and made weak magnets' moments several times too large. Its competing phases and elements may have used any of our builds. Put on one zero, their energies agreed within 0.13 meV per atom in nine of ten, but about one magnetic run in fifty ended in another state."}, "notes": ["The moments are spins alone, and a site's is that within a sphere whose radius is about 0.4 of its atom's shortest bond.", "A label such as Zr1 counts that element's sites, in the structure's order.", "r²SCAN can give a metal moments that are too large, or that the real one lacks, and can choose the wrong order."], "caution": "Some of these results are doubtful; see the notes after them.", "structure": {"cell": {"a": 3.505, "c": 22.256}, "sites": [["Zr", "2a", 0, 0, 0], ["Zr", "4e", 0, 0, 0.2925], ["Ag", "4e", 0, 0, 0.1359], ["Ag", "4e", 0, 0, 0.4293]], "relaxed_in": "r²SCAN", "starting_structure": "a calculated one, made by putting other elements into a structure from the Materials Project or the Crystallography Open Database and relaxing it with the learned potential PET-OMat"}, "values": {"magnetic_order": "antiferromagnetic", "kind_of_order_is_decided_in_this_method": false, "net_moment_μB_per_formula_unit": 0.0, "site_moments_μB": {"Zr1": [0.32, -0.32]}, "list_of_orders": [{"order": "the ground state's order (spins opposed in none of the Zr1–Zr1 pairs at 3.50 Å and all at 11.40 Å)", "energy_meV_per_magnetic_atom": -0.6}, {"order": "spins opposed in none of the Zr1–Zr1 pairs at 3.50 Å and half at 11.40 Å", "energy_meV_per_magnetic_atom": -0.5}, {"order": "parallel spins", "energy_meV_per_magnetic_atom": 0}, {"order": "spins opposed in 1/4 of the Zr1–Zr1 pairs at 3.50 Å and 1/4 at 11.40 Å", "energy_meV_per_magnetic_atom": 17.3}]}, "ground_state": {"method": "r²SCAN", "program": "dft", "energy_above_hull_meV_per_atom": 9}, "notes_on_the_results": {"notes": ["By their coarse meshes of k-points, the list's energies can be several meV off.", "The magnetic order is undecided, since the lowest states are too close to rank with confidence. One of them has a net moment of 0.5 μB per formula unit, and the values are for another. Spins are parallel out to 11.08 Å, and opposed in all of the Zr1–Zr1 pairs at 11.40 Å and in all at 12.43 Å. The spins form alternating (001) layers, 11.1 Å apart.", "This is the lowest state found from seven collinear starts. The list's distances and energies, per magnetic atom, are from rougher runs with fewer k-points, on the structure relaxed from parallel spins. With the full k-points, and relaxed only where that promised a gain, this state lies 1.2 meV per magnetic atom below parallel spins. Relaxing this order promised next to no gain, so its structure is the one to which the parallel start relaxed. The list leaves out further states, from +36 up. The atoms that count as magnetic here are 1/3 of the Zr."]}}